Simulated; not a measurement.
{"series": "dissociative adsorption, as the cover of the other sites changes (reaction: SiH₃Cl(g) → SiH₂Cl* + H*; crystal: Si; face: (001)-2×1; at the two atoms of one dimer (bare Ge and bare Ge))", "what_changes": "the cover of the other sites", "about": "These values are gathered from the members' own records, and the series may have further members that aren't given here. A pair of members is compared in the methods that have both. The methods disagree on it if two put it in opposite orders, each by more than any stated margin, and it's otherwise too close to tell if one is within that margin. Signs are counted likewise. A percentage is null where the mean size is within the margin. Agreement between methods doesn't show that they're right.", "quantities": [{"quantity": "the barrier from the lowest earlier minimum on the surface to the saddle, in eV", "methods_and_checks": ["Plane-wave PAW DFT on slabs in the DFT code, with no zero-point terms. A learned potential proposed the structures, r²SCAN+rVV10 converged them, and any other method is a single point on those. This sort of step missed our check against measurements. Against 3 measured activation energies of hydrides' and HCl's sticking on Si(001) and Ge(001), with zero-point terms added and the lowest of our mechanisms for each, r²SCAN+rVV10 was off by 0.33 eV on average (98% of their mean size), and too low in each. On the same structures the error was 0.26 eV (77%) in HSE06-D3(BJ), 0.21 eV (62%) in rev-vdW-DF2, 0.19 eV (57%) in RPBE. An apparent activation energy of sticking is only a rough measure of the saddle's energy from the gas. RPBE has no dispersion term, so can put a state that dispersion binds, as it does a large adsorbed molecule, far too high. The methods' agreement is therefore also counted without it."], "members": [{"member": "H", "r²SCAN+rVV10": 0.34, "HSE06-D3(BJ)": 0.38, "rev-vdW-DF2": 0.47, "RPBE": 0.51, "ωB97M-V": 0.52}, {"member": "none", "r²SCAN+rVV10": 0.48, "HSE06-D3(BJ)": 0.55, "rev-vdW-DF2": 0.62, "RPBE": 0.57}], "agreement": {"margin": 0.03, "all methods but RPBE": {"on_each_member's_sign": {"agree": 2, "disagree": 0}, "on_each_pair's_order": {"agree": 1, "disagree": 0}}, "all methods": {"on_each_member's_sign": {"agree": 2, "disagree": 0}, "on_each_pair's_order": {"agree": 1, "disagree": 0}}, "HSE06-D3(BJ) against r²SCAN+rVV10": {"on_each_member's_sign": {"agree": 2, "disagree": 0}, "on_each_pair's_order": {"agree": 1, "disagree": 0}, "mean_difference": 0.055, "mean_absolute_difference_as_percent_of_the_mean_size": 13.4, "mean_absolute_difference_in_changes_between_members_as_percent_of_their_mean_size": 21.4}, "rev-vdW-DF2 against r²SCAN+rVV10": {"on_each_member's_sign": {"agree": 2, "disagree": 0}, "on_each_pair's_order": {"agree": 1, "disagree": 0}, "mean_difference": 0.135, "mean_absolute_difference_as_percent_of_the_mean_size": 32.9, "mean_absolute_difference_in_changes_between_members_as_percent_of_their_mean_size": 7.1}, "RPBE against r²SCAN+rVV10": {"on_each_member's_sign": {"agree": 2, "disagree": 0}, "on_each_pair's_order": {"agree": 1, "disagree": 0}, "mean_difference": 0.13, "mean_absolute_difference_as_percent_of_the_mean_size": 31.7, "mean_absolute_difference_in_changes_between_members_as_percent_of_their_mean_size": 57.1}}}, {"quantity": "the largest rise on the whole way from the reactants to the products, any desorption included, in eV", "methods_and_checks": ["Plane-wave PAW DFT on slabs in the DFT code, with no zero-point terms. A learned potential proposed the structures, r²SCAN+rVV10 converged them, and any other method is a single point on those. This sort of step missed our check against measurements. Against 3 measured activation energies of hydrides' and HCl's sticking on Si(001) and Ge(001), with zero-point terms added and the lowest of our mechanisms for each, r²SCAN+rVV10 was off by 0.33 eV on average (98% of their mean size), and too low in each. On the same structures the error was 0.26 eV (77%) in HSE06-D3(BJ), 0.21 eV (62%) in rev-vdW-DF2, 0.19 eV (57%) in RPBE. An apparent activation energy of sticking is only a rough measure of the saddle's energy from the gas. RPBE has no dispersion term, so can put a state that dispersion binds, as it does a large adsorbed molecule, far too high. The methods' agreement is therefore also counted without it."], "members": [{"member": "H", "r²SCAN+rVV10": 0.34, "HSE06-D3(BJ)": 0.38, "rev-vdW-DF2": 0.47, "RPBE": 0.57, "ωB97M-V": 0.52}, {"member": "none", "r²SCAN+rVV10": 0.48, "HSE06-D3(BJ)": 0.55, "rev-vdW-DF2": 0.62, "RPBE": 0.63}], "agreement": {"margin": 0.03, "all methods but RPBE": {"on_each_member's_sign": {"agree": 2, "disagree": 0}, "on_each_pair's_order": {"agree": 1, "disagree": 0}}, "all methods": {"on_each_member's_sign": {"agree": 2, "disagree": 0}, "on_each_pair's_order": {"agree": 1, "disagree": 0}}, "HSE06-D3(BJ) against r²SCAN+rVV10": {"on_each_member's_sign": {"agree": 2, "disagree": 0}, "on_each_pair's_order": {"agree": 1, "disagree": 0}, "mean_difference": 0.055, "mean_absolute_difference_as_percent_of_the_mean_size": 13.4, "mean_absolute_difference_in_changes_between_members_as_percent_of_their_mean_size": 21.4}, "rev-vdW-DF2 against r²SCAN+rVV10": {"on_each_member's_sign": {"agree": 2, "disagree": 0}, "on_each_pair's_order": {"agree": 1, "disagree": 0}, "mean_difference": 0.135, "mean_absolute_difference_as_percent_of_the_mean_size": 32.9, "mean_absolute_difference_in_changes_between_members_as_percent_of_their_mean_size": 7.1}, "RPBE against r²SCAN+rVV10": {"on_each_member's_sign": {"agree": 2, "disagree": 0}, "on_each_pair's_order": {"agree": 1, "disagree": 0}, "mean_difference": 0.19, "mean_absolute_difference_as_percent_of_the_mean_size": 46.3, "mean_absolute_difference_in_changes_between_members_as_percent_of_their_mean_size": 57.1}}}, {"quantity": "the saddle's energy from the gas, in eV", "methods_and_checks": ["Plane-wave PAW DFT on slabs in the DFT code, with no zero-point terms. A learned potential proposed the structures, r²SCAN+rVV10 converged them, and any other method is a single point on those. This sort of step missed our check against measurements. Against 3 measured activation energies of hydrides' and HCl's sticking on Si(001) and Ge(001), with zero-point terms added and the lowest of our mechanisms for each, r²SCAN+rVV10 was off by 0.33 eV on average (98% of their mean size), and too low in each. On the same structures the error was 0.26 eV (77%) in HSE06-D3(BJ), 0.21 eV (62%) in rev-vdW-DF2, 0.19 eV (57%) in RPBE. An apparent activation energy of sticking is only a rough measure of the saddle's energy from the gas. RPBE has no dispersion term, so can put a state that dispersion binds, as it does a large adsorbed molecule, far too high. The methods' agreement is therefore also counted without it."], "members": [{"member": "H", "r²SCAN+rVV10": -0.03, "HSE06-D3(BJ)": -0.1, "rev-vdW-DF2": 0.14, "RPBE": 0.57, "ωB97M-V": 0.1}, {"member": "none", "r²SCAN+rVV10": 0.02, "HSE06-D3(BJ)": -0.01, "rev-vdW-DF2": 0.19, "RPBE": 0.63}], "agreement": {"margin": 0.03, "all methods but RPBE": {"on_each_member's_sign": {"agree": 0, "disagree": 1, "too_close_to_tell": 1}, "on_each_pair's_order": {"agree": 1, "disagree": 0}}, "all methods": {"on_each_member's_sign": {"agree": 0, "disagree": 1, "too_close_to_tell": 1}, "on_each_pair's_order": {"agree": 1, "disagree": 0}}, "HSE06-D3(BJ) against r²SCAN+rVV10": {"on_each_member's_sign": {"agree": 0, "disagree": 0, "too_close_to_tell": 2}, "on_each_pair's_order": {"agree": 1, "disagree": 0}, "mean_difference": -0.05, "mean_absolute_difference_as_percent_of_the_mean_size": null, "mean_absolute_difference_in_changes_between_members_as_percent_of_their_mean_size": 80.0}, "rev-vdW-DF2 against r²SCAN+rVV10": {"on_each_member's_sign": {"agree": 0, "disagree": 0, "too_close_to_tell": 2}, "on_each_pair's_order": {"agree": 1, "disagree": 0}, "mean_difference": 0.17, "mean_absolute_difference_as_percent_of_the_mean_size": null, "mean_absolute_difference_in_changes_between_members_as_percent_of_their_mean_size": 0.0}, "RPBE against r²SCAN+rVV10": {"on_each_member's_sign": {"agree": 0, "disagree": 0, "too_close_to_tell": 2}, "on_each_pair's_order": {"agree": 1, "disagree": 0}, "mean_difference": 0.605, "mean_absolute_difference_as_percent_of_the_mean_size": null, "mean_absolute_difference_in_changes_between_members_as_percent_of_their_mean_size": 20.0}}}, {"quantity": "the adsorption energy, in eV", "methods_and_checks": ["Plane-wave PAW DFT on slabs in the DFT code, with no zero-point terms. A learned potential proposed the structures, r²SCAN+rVV10 converged them, and any other method is a single point on those. This sort of step missed our check against measurements. Against 3 measured activation energies of hydrides' and HCl's sticking on Si(001) and Ge(001), with zero-point terms added and the lowest of our mechanisms for each, r²SCAN+rVV10 was off by 0.33 eV on average (98% of their mean size), and too low in each. On the same structures the error was 0.26 eV (77%) in HSE06-D3(BJ), 0.21 eV (62%) in rev-vdW-DF2, 0.19 eV (57%) in RPBE. An apparent activation energy of sticking is only a rough measure of the saddle's energy from the gas. RPBE has no dispersion term, so can put a state that dispersion binds, as it does a large adsorbed molecule, far too high. The methods' agreement is therefore also counted without it."], "members": [{"member": "H", "r²SCAN+rVV10": -0.38, "HSE06-D3(BJ)": -0.48, "rev-vdW-DF2": -0.33, "RPBE": 0.06, "ωB97M-V": -0.42}, {"member": "none", "r²SCAN+rVV10": -0.46, "HSE06-D3(BJ)": -0.56, "rev-vdW-DF2": -0.43, "RPBE": 0.06}], "agreement": {"margin": 0.03, "all methods but RPBE": {"on_each_member's_sign": {"agree": 2, "disagree": 0}, "on_each_pair's_order": {"agree": 1, "disagree": 0}}, "all methods": {"on_each_member's_sign": {"agree": 0, "disagree": 2}, "on_each_pair's_order": {"agree": 0, "disagree": 0, "too_close_to_tell": 1}}, "HSE06-D3(BJ) against r²SCAN+rVV10": {"on_each_member's_sign": {"agree": 2, "disagree": 0}, "on_each_pair's_order": {"agree": 1, "disagree": 0}, "mean_difference": -0.1, "mean_absolute_difference_as_percent_of_the_mean_size": 23.8, "mean_absolute_difference_in_changes_between_members_as_percent_of_their_mean_size": 0.0}, "rev-vdW-DF2 against r²SCAN+rVV10": {"on_each_member's_sign": {"agree": 2, "disagree": 0}, "on_each_pair's_order": {"agree": 1, "disagree": 0}, "mean_difference": 0.04, "mean_absolute_difference_as_percent_of_the_mean_size": 9.5, "mean_absolute_difference_in_changes_between_members_as_percent_of_their_mean_size": 25.0}, "RPBE against r²SCAN+rVV10": {"on_each_member's_sign": {"agree": 0, "disagree": 2}, "on_each_pair's_order": {"agree": 0, "disagree": 0, "too_close_to_tell": 1}, "mean_difference": 0.48, "mean_absolute_difference_as_percent_of_the_mean_size": 114.3, "mean_absolute_difference_in_changes_between_members_as_percent_of_their_mean_size": 100.0}}}, {"quantity": "the reaction energy, in eV", "methods_and_checks": ["Plane-wave PAW DFT on slabs in the DFT code, with no zero-point terms. A learned potential proposed the structures, r²SCAN+rVV10 converged them, and any other method is a single point on those. This sort of step missed our check against measurements. Against 3 measured activation energies of hydrides' and HCl's sticking on Si(001) and Ge(001), with zero-point terms added and the lowest of our mechanisms for each, r²SCAN+rVV10 was off by 0.33 eV on average (98% of their mean size), and too low in each. On the same structures the error was 0.26 eV (77%) in HSE06-D3(BJ), 0.21 eV (62%) in rev-vdW-DF2, 0.19 eV (57%) in RPBE. An apparent activation energy of sticking is only a rough measure of the saddle's energy from the gas. RPBE has no dispersion term, so can put a state that dispersion binds, as it does a large adsorbed molecule, far too high. The methods' agreement is therefore also counted without it."], "members": [{"member": "H", "r²SCAN+rVV10": -1.88, "HSE06-D3(BJ)": -2.0, "rev-vdW-DF2": -1.56, "RPBE": -1.09, "ωB97M-V": -1.99}, {"member": "none", "r²SCAN+rVV10": -1.72, "HSE06-D3(BJ)": -1.83, "rev-vdW-DF2": -1.41, "RPBE": -0.89}], "agreement": {"margin": 0.03, "all methods but RPBE": {"on_each_member's_sign": {"agree": 2, "disagree": 0}, "on_each_pair's_order": {"agree": 1, "disagree": 0}}, "all methods": {"on_each_member's_sign": {"agree": 2, "disagree": 0}, "on_each_pair's_order": {"agree": 1, "disagree": 0}}, "HSE06-D3(BJ) against r²SCAN+rVV10": {"on_each_member's_sign": {"agree": 2, "disagree": 0}, "on_each_pair's_order": {"agree": 1, "disagree": 0}, "mean_difference": -0.115, "mean_absolute_difference_as_percent_of_the_mean_size": 6.4, "mean_absolute_difference_in_changes_between_members_as_percent_of_their_mean_size": 6.3}, "rev-vdW-DF2 against r²SCAN+rVV10": {"on_each_member's_sign": {"agree": 2, "disagree": 0}, "on_each_pair's_order": {"agree": 1, "disagree": 0}, "mean_difference": 0.315, "mean_absolute_difference_as_percent_of_the_mean_size": 17.5, "mean_absolute_difference_in_changes_between_members_as_percent_of_their_mean_size": 6.2}, "RPBE against r²SCAN+rVV10": {"on_each_member's_sign": {"agree": 2, "disagree": 0}, "on_each_pair's_order": {"agree": 1, "disagree": 0}, "mean_difference": 0.81, "mean_absolute_difference_as_percent_of_the_mean_size": 45.0, "mean_absolute_difference_in_changes_between_members_as_percent_of_their_mean_size": 25.0}}}]}